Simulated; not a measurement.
{"formula": "Na2SiTeO6", "space_group": "R3", "property": "relaxed structure and formation energy", "method": {"name": "r²SCAN", "program": "dft", "known_error": "On oxides and halides in our tests, it missed measured formation enthalpies by 0.07 eV per atom and volumes by 1% on average. Its competing phases and elements may have used any of our builds. Put on one zero, their energies agreed within 0.13 meV per atom in nine of ten, but about one magnetic run in fifty ended in another state."}, "notes": ["A learned potential took the relaxation's first steps, and DFT finished it. No distortion of lower symmetry was looked for, except any that an order of spins or orbitals brings, so the crystal may be unstable against one.", "The values with spin–orbit coupling rest on a further run, with no atom moved. All the others leave it out.", "The hull is built from a list of measured and predicted phases of these elements, in the same method. Most of those were relaxed by a learned potential and then loosely by DFT, which in a few left the potential's cell as it was.", "A label such as Na1 counts that element's sites, in the structure's order.", "Our list of phases has no other structure of this formula, so none was compared.", "The gap in r²SCAN is typically 20 to 30% too narrow, by our tests."], "values": {"formation_energy_eV_per_atom": -1.973, "energy_above_hull_meV_per_atom": 24, "cohesive_energy_eV_per_atom": 4.59, "band_gap_eV": 4.12, "gap_is_direct": false, "least_direct_gap_eV": 4.27, "density_g_per_cm3": 4.35, "volume_Å3_per_atom": 11.37, "magnetic_order": "none", "formation_energy_with_spin_orbit_eV_per_atom": -1.966, "band_gap_with_spin_orbit_eV": 4.12, "least_direct_gap_with_spin_orbit_eV": 4.27, "dimensions_of_bonding": 3, "is_polar": true, "nearest_neighbours_Å": {"Si–O": 1.79, "Te–O": 1.92, "Na–O": 2.26}, "neighbours": {"Na1": "6 O (3 at 2.26 and 3 at 2.55 Å) [NaO₆ octahedron, uneven bonds, angles 65 to 102°]", "Na2": "6 O (3 at 2.28 and 3 at 2.46 Å)", "Si": "6 O (3 at 1.79 and 3 at 1.83 Å) [SiO₆ octahedron, angles 83 to 99°]", "Te": "6 O (3 at 1.92 and 3 at 1.94 Å) [TeO₆ octahedron, angles 76 to 99°]", "O1": "1 Si at 1.79 Å, 1 Te at 1.94 Å (Si–O–Te 101°) and 2 Na at 2.28 and 2.55 Å", "O2": "1 Si at 1.83 Å, 1 Te at 1.92 Å (Si–O–Te 100°) and 2 Na at 2.26 and 2.46 Å"}, "shortest_distances_of_other_pairs_Å": {"Na–Na": 2.98, "Na–Si": 3.09}, "lowest_mixture_of_other_formulas": [{"formula": "Na2TeO4", "space_group": "P4_122", "share_of_atoms": 0.7, "formation_energy_eV_per_atom": -1.558, "structure_is_by_analogy": true}, {"formula": "SiO2", "space_group": "P3_221", "share_of_atoms": 0.3, "formation_energy_eV_per_atom": -3.021, "structure_is_from": "the Materials Project"}], "energy_above_that_mixture_meV_per_atom": 24}, "structure": {"cell": {"a": 4.982, "c": 15.865}, "sites": [["Na", "3a", 0, 0, 0], ["Na", "3a", 0, 0, 0.2841], ["Si", "3a", 0, 0, 0.479], ["Te", "3a", 0, 0, 0.8045], ["O", "9b", 0.0123, 0.6178, 0.2079], ["O", "9b", 0.0243, 0.3948, 0.0757]], "relaxed_in": "r²SCAN", "before_relaxation": {"source": "a calculated one, made by putting other elements into a structure from the Materials Project or the Crystallography Open Database and relaxing it with the learned potential PET-OMat", "space_group": "R3", "cell": {"a": 5.05, "c": 16.096}, "sites": [["Na", "3a", 0, 0, 0], ["Na", "3a", 0, 0, 0.2805], ["Si", "3a", 0, 0, 0.4766], ["Te", "3a", 0, 0, 0.8027], ["O", "9b", 0.0135, 0.6169, 0.2059], ["O", "9b", 0.0252, 0.3975, 0.0734]]}}, "notes_on_the_results": {"notes": ["Through its 6 O, Na1 shares a face with 1 Te, edges with 3 Na, and corners with 6 Si and 3 Te. Through its 6 O, Na2 shares a face with 1 Si, edges with 3 Na, and corners with 3 Si and 6 Te. Through its 6 O, Si shares a face with 1 Na, edges with 3 Te, and corners with 9 Na. Through its 6 O, Te shares a face with 1 Na, edges with 3 Si, and corners with 9 Na.", "The formation energy is relative to bcc Na, diamond Si, trigonal Te and O₂ molecules.", "No moments survive from a start with parallel spins.", "The band gap is indirect, from a point near k = (0.45, −0.31, 0.4) to Γ. The least direct gap lies at Γ. Here k is in the reciprocal axes of the conventional cell."]}, "run_times": {"relaxation_and_ground_state": ["The learned potential PET-MAD, first guess at the structure, which DFT may not use (10 atoms): 12 s on 4 vCPUs (Intel Xeon).", "r²SCAN single point, 3 runs (10 atoms): from 5 s (4×4×4 k-mesh) to 23 s (98 k-points, spin-polarised) on 4 vCPUs (Intel Xeon), summing to 43 s.", "r²SCAN relaxation (10 atoms, 98 k-points, 7 steps): 12 s on 4 vCPUs (Intel Xeon 6975P-C).", "r²SCAN single point with band energies, 3 runs (10 atoms, 98 k-points): from 5 s (bands at 41 k-points) to 24 s (bands at 139 k-points) on 4 vCPUs, summing to 36 s.", "r²SCAN+SOC single point with band energies (10 atoms, 4×4×4 k-mesh, bands at 10 k-points): 17 s on 4 vCPUs (Intel Xeon 6975P-C).", "Together these used 8.0 vCPU-minutes."]}}